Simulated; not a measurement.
{"formula": "ZnInGaO4", "space_group": "R3m", "property": "point defect", "of": {"defect": "Mg on Ga's site"}, "method": {"name": "HSE06 supercell at one k-point, with the atoms relaxed from where r²SCAN left them after a search in PBEsol, and corrected for its size, with r²SCAN's changes of energy in a larger supercell of 175 atoms", "program": "VASP 6.6.1, with our DFT code for the band gap and the permittivities, and pydefect 0.10.1 for the correction", "known_error": "Only two deep acceptors' levels were checked, which were 0.06 and 0.13 eV deeper than measured; it binds localised holes less deeply than our study in r²SCAN, by up to 2 eV in the widest gaps; those tests had no larger supercell and no relaxation in the hybrid."}, "notes": ["Charges from +1 to −1 were calculated, in a supercell of 63 atoms whose images lie 9.9 Å apart. There, at one mean-value k-point, away from Γ, VASP relaxed twelve defect structures with PBEsol, and then, with r²SCAN, the best at each charge that the defect held. A relaxation stops, often at its first step in the second functional, once it is predicted to gain under 4 meV more in the first or 8 meV in the second, and that gain is counted. One that runs out of steps may have up to 50 meV left. The size correction (after Kumagai and Oba) uses a static permittivity of 9.4 to 13.0 by axis.", "This Mg has no valence electron left to give once the defect's charge is −1, so at +1 the further holes are on the host's atoms, some of which may have formed a new bond. Only the nearest neighbours are listed, so longer bonds may be left out.", "The remaining notes are on the crystal's structure and ground state.", "The gap of an oxide of Zn, Cd, In or tetravalent Sn in r²SCAN is often half the real one."], "caution": "Some of these results are doubtful; see the notes after them.", "structure": {"cell": {"a": 3.311, "c": 25.764}, "sites": [["Zn", "3a", 0, 0, 0], ["In", "3a", 0, 0, 0.2157], ["Ga", "3a", 0, 0, 0.4316], ["O", "3a", 0, 0, 0.0977], ["O", "3a", 0, 0, 0.3553], ["O", "3a", 0, 0, 0.5074], ["O", "3a", 0, 0, 0.9235]], "relaxed_in": "r²SCAN", "starting_structure": "a calculated one from the Materials Project"}, "values": {"host_band_gap_eV": 3.03, "stable_charges": null, "transition_levels": [{"charges": "+1/-1", "above_valence_band_eV": null, "below_conduction_band_eV": null}]}, "ground_state": {"method": "r²SCAN", "program": "our DFT code", "energy_above_hull_meV_per_atom": 22, "magnetic_order": "none"}, "notes_on_the_results": {"notes": ["VASP then relaxed the perfect cell and four of the defect's structures in HSE06, on the same lattice. The perfect cell's atoms moved by up to 0.02 Å, which gained 0.02 eV, and the defect's structures were given the same moves beforehand. The valence-band top is the perfect cell's highest level, moved by r²SCAN's step from its k-point to the true top. The gap of 3.03 eV is HSE06's by our DFT code on r²SCAN's structure, plus the 0.02 eV by which relaxing widened it at the cell's k-point.", "With r²SCAN, VASP also relaxed the states that are stable or nearly so in a larger supercell, of 175 atoms whose images lie 12.8 Å apart, and corrected them likewise. That changed their energies by −0.17 eV at +1, +0.03 eV at 0 and +0.01 eV at −1. HSE06 wasn't run in that cell, and its energies at those charges are given the same changes.", "As the Fermi level rises through the gap, the defect's charge seems to go from +1 to −1. (+1/−1) isn't settled: at a charge of 0, the study in r²SCAN, with self-interaction taken out, traps its hole, and the hybrid binds it less than that study does, and by under 0.6 eV if at all, starting from a structure from that study. Whatever that state's energy, the charges +1 and −1 cross 0.46 eV above the valence-band top and 2.57 eV below the conduction-band bottom, so the acceptor level is at least that deep. The charge of +1 may not be stable at all, since the state at a charge of 0 may lie lower.", "Counting from the valence-band top, the study from r²SCAN's energies, in HSE06's gap of 3.01 eV on r²SCAN's structure, has (0/−1) at 0.84 eV. That study's energy at a charge of 0 isn't plain r²SCAN's, whose self-interaction tends to spread a carrier. The trapped hole's energy is taken from its orbital, as calculated in the same structure without that carrier.", "At a charge of −1, it has 5 O at 1.98 to 2.05 Å, where Ga had 5 O at 1.91 to 1.97 Å. At a charge of +1, it has 5 O at 1.88 to 2.06 Å, where Ga had 5 O at 1.91 to 1.97 Å, and lies 0.3 Å off the site, and one O atom has moved 1.1 Å off its site.", "The defect's own relaxation in HSE06 gained 0.05 eV at +1 and 0.01 eV at −1. With self-interaction taken out, the study in r²SCAN traps a hole 0.84 eV from the valence-band top, at a charge of 0. Methods can differ by half an eV or more on such a carrier, even on one structure.", "These further numbers aren't settled. A state at a charge of 0 isn't counted, since a carrier is bound less than in r²SCAN with its self-interaction taken out. If it is counted, then by HSE06's own states, at +1, 0 and −1, the metastable (0/−1) lies 0.46 eV above the valence-band top.", "No starting structure put a second hole into the first one's distortion, so a state with two may lie lower than any here, which would deepen its level or add one.", "HSE06 often makes so wide a gap too narrow, by a few tenths of an eV or, in the widest, by over 2 eV, so levels may lie further from one edge or both than is given, and one just inside the true gap may be missed."]}, "run_times": {"this_property": ["Our DFT code, r²SCAN single point (7 atoms, 121 k-points): 4 s on 4 vCPUs (AMD EPYC).", "Our DFT code, HSE06 single point with band energies (7 atoms, 121 k-points, bands at 3 k-points): 31 s on 16 vCPUs (AMD EPYC).", "Our DFT code, r²SCAN single point with band energies (7 atoms, 432 k-points, bands at 4 k-points): 5 s on 4 vCPUs (AMD EPYC).", "Our DFT code, r²SCAN DFPT Γ-point phonons, permittivity and Born charges with their ground state (7 atoms, 256 k-points, 256-point k-mesh for the density and further k-points of its own for the field's response): 15 s on 16 vCPUs (AMD EPYC).", "pydefect, finite-size charge corrections, 23 runs: 2 to 3 s each on 4 vCPUs, summing to 50 s.", "Its runs, timed or not, include those on the perfect crystal, and the semilocal search for the defect's structures."]}}